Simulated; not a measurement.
{"formula": "BaTcF6", "space_group": "R-3", "property": "band gap", "method": {"name": "HSE06, without phonons or spin–orbit coupling", "program": "dft", "known_error": "In our one test on a magnet of a 4d or 5d metal HSE06's gap was about 2 eV wider than the measured one, and in 44 magnetic insulators of 3d metals it missed by 0.7 eV on average."}, "notes": ["The least direct gap is taken within one spin.", "Excitations within a partly filled d shell can absorb light far below this gap.", "Coordinates of k are in the reciprocal axes of the conventional cell.", "The remaining notes are on the crystal's structure and ground state.", "r²SCAN can choose the wrong magnetic order, or give one to a crystal that really has none."], "caution": "The crystal's structure or ground state is in some doubt; see the notes after the results.", "values": {"band_gap_eV": 4.35, "gap_type": "between opposite spins", "valence_top_at": "zone-boundary point k = (0.5, 0, 0.5)", "conduction_bottom_at": "zone-boundary point k = (0.5, 0.5, 0)", "least_direct_gap_eV": 5.8, "least_direct_gap_at": "zone-boundary point k = (0.5, 0.5, 0)"}, "structure": {"cell": {"a": 7.385, "c": 7.293}, "sites": [["Ba", "3a", 0, 0, 0], ["Tc", "3b", 0, 0, 0.5], ["F", "18f", 0.0691, 0.2326, 0.6644]], "relaxed_in": "r²SCAN", "starting_structure": "a guess, made by putting other elements into another crystal's structure, and relaxing or resizing it with learned potentials"}, "ground_state": {"method": "r²SCAN", "program": "dft", "energy_above_hull_meV_per_atom": 0, "band_gap_eV": 2.75, "magnetic_order": "ferromagnetic", "kind_of_order_is_decided_in_this_method": false}, "notes_on_the_results": {"notes": ["The valence top is in the majority spin, and the conduction bottom in the other.", "The remaining notes are on the crystal's structure and ground state.", "Learned potentials relaxed some other structures of this formula and put them higher, and DFT didn't calculate them, so one may still be lower.", "The magnetic order is undecided, since the lowest states are too close to rank with confidence.", "The gap depends on the order: in r²SCAN and on the same k-points, another state, with opposed spins and no net moment, has a gap that is 0.06 eV wider."]}, "run_times": {"this_property": ["HSE06 single point with band energies (8 atoms, 81 k-points, bands at 5 k-points, spin-polarised): 24 s on 16 vCPUs (AMD EPYC)."]}}